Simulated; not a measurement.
{"formula": "EuTl3", "space_group": "Pm-3m", "property": "orbital make-up of the electronic states", "method": {"name": "r²SCAN, with Löwdin's projections of the states", "program": "our DFT code", "known_error": "In our tests on 61 crystals, our DFT code and VASP agreed within 0.05 eV on a centre and 1 point on a share nine times in ten, but another choice of orbitals often changes a share by 10 to 60% of itself, and typically moves a centre by 0.1 eV, or by 0.3 for an early metal's d and 0.7 for a metal's p."}, "notes": ["Our DFT code projects the states on free atoms' orbitals, made orthogonal by Löwdin's method, and our own script averages over energy, so counts and shares are approximate.", "A shell's centre is the mean energy of the middle 80% of its filled states, over all its element's atoms, and its marks are the means around their 10% and 90% points. Its count includes its share of the bonds, so a formally empty shell has one too.", "Energies are from the Fermi level, and states are counted down to −12 eV, or −17 for Eu 5d, Tl 6s and Tl 6p. A shell may have gaps between its marks, so its centre is a mean and needn't be a level. Weight in a distant band can pull a mark far out, and the centre too.", "Densities of states are of both spins, and are converged to about 5%, except beside narrow peaks and in dips. Those at the Fermi level are averaged over about 0.1 eV, so beside a steep edge they take in its tail.", "The rest of the states lies in shells that aren't named, such as most elements' outer s, or in no orbital, as between the atoms. Most metals' empty p shells aren't projected on, so their neighbours' counts and shares take in part of that weight.", "The d shell of Eu is wide enough to take in part of the neighbours' states, so its weight in the filled states and at the Fermi level can be too high.", "These states are calculated without spin–orbit coupling, which would split Eu 4f and Tl 6p.", "The remaining notes are on the crystal's structure and ground state.", "r²SCAN puts Eu's filled 4f levels too high, which narrows the gap of a compound of divalent Eu or closes it, and its volume can be 5% too small.", "r²SCAN can choose the wrong magnetic order in a metal."], "values": {"filled_shells": {"Eu 5d": {"electrons_per_atom": 1.8, "centre_eV": -2.85, "lower_mark_eV": -8.2, "upper_mark_eV": -0.3}, "Eu 4f": {"electrons_per_atom": 6.8, "centre_eV": -0.5, "lower_mark_eV": -0.6, "upper_mark_eV": -0.4}, "Tl 6s": {"electrons_per_atom": 1.4, "centre_eV": -6.19, "lower_mark_eV": -8.6, "upper_mark_eV": -3.5}, "Tl 6p": {"electrons_per_atom": 1.7, "centre_eV": -2.43, "lower_mark_eV": -7.6, "upper_mark_eV": -0.4}}, "states_at_the_fermi_level_per_eV_per_atom": 0.75, "mean_states_per_eV_per_atom_in_ranges_from_the_fermi_level": {"−1.5 to 0 eV": 1.73, "−0.3 to 0 eV": 0.76, "0 to 0.3 eV": 0.6, "0 to 1.5 eV": 0.5}, "shares_at_the_fermi_level_percent": {"Tl 6p": 46, "Eu 5d": 23, "Eu 4f": 21, "Tl 6s": 8, "the rest": 3}, "states_at_the_fermi_level_per_eV_per_atom_of_its_element": {"Eu 5d": 0.68, "Eu 4f": 0.62, "Tl 6s": 0.075, "Tl 6p": 0.46}}, "structure": {"cell": {"a": 4.851}, "sites": [["Eu", "1a", 0, 0, 0], ["Tl", "3c", 0, 0.5, 0.5]], "relaxed_in": "r²SCAN", "starting_structure": "a calculated one from the Materials Project"}, "ground_state": {"method": "r²SCAN", "program": "our DFT code", "energy_above_hull_meV_per_atom": 0, "magnetic_order": "antiferromagnetic"}, "notes_on_the_results": {"notes": ["Within 1.5 eV of the Fermi level the density of states, per eV and atom and averaged over about 0.1 eV, is highest (7.38) at −0.50 eV. It stays above half of that from −0.62 to −0.38 eV. Within 1.5 eV of the Fermi level it is lowest (0.22) at +1.45 eV."]}, "run_times": {"this_property": ["Our DFT code, r²SCAN single point with density of states (8 atoms, 7×7×7 k-mesh, 12×12×12 k-mesh for the density of states, spin-polarised): 14 s on 16 vCPUs (AMD EPYC)."]}}